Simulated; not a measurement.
{"series": "Loss of SH from Hf(SH)Z3 as a radical, in the gas", "what_changes": "the ligand Z, which stays", "about": "These values are gathered from the members' own records, and the series may have further members that aren't given here. A pair of members is compared in the methods that have both. The methods disagree on it if two put it in opposite orders, each by more than any stated margin, and it's otherwise too close to tell if one is within that margin. Signs are counted likewise. A percentage is null where the mean size is within the margin. Agreement between methods doesn't show that they're right.", "quantities": [{"quantity": "the reaction's enthalpy at 298 K, in kJ/mol", "methods_and_checks": ["Single points, in Gaussian bases, on PBE0-D3(BJ) structures, with shared vibrational and spin–orbit terms. CCSD(T) is in a triple-zeta basis, with MP2's correction to quadruple zeta. A member may never have been made. The check that follows covers only the members that are marked as within it. On 30 measured transition metals' bond enthalpies (nearly all to F, Cl or methyl, and none of them to Zr or Hf), ωB97M-V is off by a mean of 18 kJ/mol (4.8%), and passes the marks that were set beforehand."], "members": [{"member": "HfCl3(SH) (Z = Cl)", "ωB97M-V": 386.4, "PBE0-D3(BJ)": 385.0, "r²SCAN-D4": 384.7, "ωB97M(2)": 389.2, "CCSD(T)": 386.1}, {"member": "Hf(NMe2)3(SH) (Z = NMe2, dimethylamido)", "ωB97M-V": 427.4, "PBE0-D3(BJ)": 416.1, "r²SCAN-D4": 412.9, "ωB97M(2)": 427.1, "CCSD(T)": 421.4}, {"member": "Hf(OMe)3(SH) (Z = OMe, methoxo)", "ωB97M-V": 401.2, "PBE0-D3(BJ)": 392.3, "r²SCAN-D4": 390.0, "ωB97M(2)": 399.0, "CCSD(T)": 397.2}, {"member": "Hf(SH)4 (Z = SH, sulfanyl)", "ωB97M-V": 397.3, "PBE0-D3(BJ)": 396.3, "r²SCAN-D4": 394.4, "ωB97M(2)": 401.3, "CCSD(T)": 396.9}], "agreement": {"margin": 4.0, "all methods": {"on_each_member's_sign": {"agree": 4, "disagree": 0}, "on_each_pair's_order": {"agree": 5, "disagree": 0, "too_close_to_tell": 1}}, "PBE0-D3(BJ) against ωB97M-V": {"on_each_member's_sign": {"agree": 4, "disagree": 0}, "on_each_pair's_order": {"agree": 5, "disagree": 0, "too_close_to_tell": 1}, "mean_difference": -5.65, "mean_absolute_difference_as_percent_of_the_mean_size": 1.4, "mean_absolute_difference_in_changes_between_members_as_percent_of_their_mean_size": 30.3}, "r²SCAN-D4 against ωB97M-V": {"on_each_member's_sign": {"agree": 4, "disagree": 0}, "on_each_pair's_order": {"agree": 5, "disagree": 0, "too_close_to_tell": 1}, "mean_difference": -7.58, "mean_absolute_difference_as_percent_of_the_mean_size": 1.9, "mean_absolute_difference_in_changes_between_members_as_percent_of_their_mean_size": 36.8}, "ωB97M(2) against ωB97M-V": {"on_each_member's_sign": {"agree": 4, "disagree": 0}, "on_each_pair's_order": {"agree": 5, "disagree": 0, "too_close_to_tell": 1}, "mean_difference": 1.08, "mean_absolute_difference_as_percent_of_the_mean_size": 0.6, "mean_absolute_difference_in_changes_between_members_as_percent_of_their_mean_size": 17.1}, "CCSD(T) against ωB97M-V": {"on_each_member's_sign": {"agree": 4, "disagree": 0}, "on_each_pair's_order": {"agree": 5, "disagree": 0, "too_close_to_tell": 1}, "mean_difference": -2.67, "mean_absolute_difference_as_percent_of_the_mean_size": 0.7, "mean_absolute_difference_in_changes_between_members_as_percent_of_their_mean_size": 16.3}}}, {"quantity": "the length of the bond that breaks, in Å", "methods_and_checks": ["Relaxed in PBE0-D3(BJ), in the DFT code. On 33 measured gas-phase bond lengths, PBE0-D3(BJ) is off by a mean of 0.009 Å (0.5%), and passes the marks that were set beforehand."], "members": [{"member": "HfCl3(SH) (Z = Cl)", "PBE0-D3(BJ)": 2.399}, {"member": "Hf(NMe2)3(SH) (Z = NMe2, dimethylamido)", "PBE0-D3(BJ)": 2.485}, {"member": "Hf(OMe)3(SH) (Z = OMe, methoxo)", "PBE0-D3(BJ)": 2.47}, {"member": "Hf(SH)4 (Z = SH, sulfanyl)", "PBE0-D3(BJ)": 2.408}]}]}